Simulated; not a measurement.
{"property": "capture of carriers at a defect's level", "host": "rock-salt MgO", "formula": "MgO", "space_group": "Fm-3m", "defect": "Pd on a site of Mg", "symbol": "Pd_Mg", "level": "(+1/0)", "series": ["Capture at the levels of Pd_Mg in rock-salt MgO", "Capture at the (+1/0) level of Pd_Mg in rock-salt MgO, alone and with a neighbouring defect", "Capture at the (+1/0) level of defects on a site of Mg in rock-salt MgO", "Capture at the (+1/0) level of Pd on a cation's site, in several hosts"], "method": "Every value is calculated by DFT, and not measured, in our plane-wave PAW DFT code. Each is under its method's name: the screened hybrid HSE06; DD-r²SCAN, which is r²SCAN with a share of 1/ε∞ = 0.333 of unscreened exact exchange; the middle-range hybrid HISS; or plain r²SCAN, whose gap is too narrow. The cell has 160 sites, on r²SCAN's lattice, with one mean-value k-point and smooth cutoffs centred on 510 eV (HSE06 and HISS) and 540 eV (DD-r²SCAN and r²SCAN). Each charge's start came from a search of many sites, shapes and spins in r²SCAN and HSE06. HSE06 relaxed those starts. To find two states that a downhill path joins, one charge's structure is then given the other charge and relaxed. Each method relaxed both states at those spins, and followed each along the line through the minima, with closed shells kept unpolarised. Lower electronic states were searched for at both minima's structures, and not at the other points. The points take a looser SCF tolerance than the default, which moved a test's energy by under 0.2 meV. Where the carrier leaves its orbital on the defect, the difference of the two curves is extended as a straight line. Levels have Kumagai and Oba's correction (Phys. Rev. B 89, 195205), and count from that method's own band edges. The ions beyond the cell are added, as a second vibration that a point charge displaces, to the relaxation energies, Huang–Rhys factors, light, barriers and cross-sections. Cross-sections follow Alkauskas, Yan and Van de Walle (Phys. Rev. B 90, 075202), on each method's anharmonic curves. All take HSE06's electron–phonon coupling with the bands within 26 meV of the edge, uncorrected for the cell's charge, and a point charge's Sommerfeld factor at HSE06's harmonic mean mass. That analysis is by our own code. There is no spin–orbit coupling, dispersion term, vibrational entropy or narrowing of the gap by vibrations.", "lab_check": {"result": "This kind missed most of the marks that were set before it was compared with measurements. Only its levels passed. The figures are HSE06's, mostly for Si, Ge and GaN, and no gate oxide or silicon nitride was checked.", "levels": "Passed in HSE06 and DD-r²SCAN, and missed in the other two. 55 of 57 were found, and missed by 0.13 eV on average (10% of the gap), and by up to 0.67. DD-r²SCAN's missed by 0.13, HISS's by 0.18 and r²SCAN's by 0.28. Differences within a host missed by 0.14 eV, which is 90% of their mean size, though those over 0.2 eV had the right sign in 93% of pairs. The only three in oxides (Ga₂O₃ and ZnO) were all about 0.4 eV too shallow (34 to 71% of their depth). HSE06's gaps of GaN and AlN are 8% too narrow, and the other hybrids' 5 to 16% too wide. Oxides' gaps may be further off.", "relaxation_energies": "Missed. 20 were too large by 0.17 eV on average (53% of the measured mean), as an offset and not a factor, and the other hybrids' were larger still. In GaN about 0.07 eV of that comes from how the measured ones are defined. Changes within a host were good to 28%, and those over 0.1 eV had the right sign in 96% of pairs. Ten phonon energies were 37% too low, largely as they leave out the ions beyond the cell.", "light": "Missed. All 16 energies were too low, by 0.45 eV on average (17%; DD-r²SCAN's missed by 12% and HISS's by 11%) and by up to 1.3 in ZnO, though changes over 0.2 eV within a host all had the right sign. Ten widths in GaN were within 11% on average, but their order was unreliable.", "cross_sections": "Missed badly. 30 of 44 got a value. The 16 that release under three times their relaxation energy were off by a median factor of 10, and by up to 10⁵. The other 14 were off by a median factor of about 6,000, and by up to 10¹⁰ or more, nearly all too low, as were all 7 at attractive centres.", "barriers": "Missed. The cross-sections' own had a value for only 11, which missed by 0.02 eV on average, or as much as their size. Of the 16 classical barriers on the curves, 8 were under 0.1 eV, and the rest were 0.12 to 2.3 eV. So a high barrier or a small cross-section here doesn't show that the real capture is slow."}, "known_error": "A random sample, of 69 levels of 25 defects, was repeated in HSE06 in a cell about twice as large, at one k-point. In gaps over 2 eV the levels moved by 0.3% of the gap on average, the relaxation energies by 1.5% of their mean and the barriers by 5% of theirs. In narrower gaps those were 1.3%, 7% and 27%, the last mostly in a few cases. Cross-sections typically moved under twofold, but at worst by over 10⁵ (in Ge). By the later, fuller set of those repeats, about one in nine distances between the minima, and one in seven Huang–Rhys factors, moved by 10% or more. Searching 26 crossings in all coordinates changed their barriers by about 20% of their mean, and lowered 5 by over 0.1 eV. In a small cell, VASP's HSE06 repeated 172 sums of the two relaxation energies to 0.3% of their mean in the wider gaps, and to 0.5% in the narrower. In one more it ended in another electronic state, and was 55% higher. A barrier that rests on an extended curve is rough. Searching 47 defects again, with three times the random moves, found a state that was over 0.1 eV lower at 5 of their 154 stable charges (3%), all in oxides.", "definitions": "Q is the mass-weighted distance along the straight line from the higher charge's minimum (x = 0) to the lower's (x = 1). A charge's relaxation energy is its energy at the other's structure above its own minimum. Its phonon energy is from the cell's curvature along Q about that minimum, and its Huang–Rhys factor counts the phonons in its relaxation. A barrier on the curves is the least classical energy at which the two states meet, with the carrier at its band's edge. Tunnelling or a crossing off the line can make a real activation energy far lower, and a repulsive centre's field adds to it. Marcus's is (released − λ)²/4λ, for the mean relaxation energy λ, where the two are within twofold. A capture is inverted if it releases more than the final charge's relaxation energy. Light's energies are vertical ones, between the level and that band's edge. They're given where they lie in the gap and both charges keep the carrier on the defect, and don't show that it glows. A width is at half height, for a Gaussian. It takes one vibration along the line for all those in the cell, and so is narrower than they would give wherever soft and stiff ones both take part. A cross-section is for direct capture by many phonons alone, into one final structure, and is the coefficient over √(3kT/m), with the density-of-states mass. It leaves out capture through excited or hydrogen-like states, other vibrations, Auger capture and light, so a real one can be far larger. The carrier is taken to be in its band, though many oxides trap holes by themselves. A host's atom between the sites, with an empty site beside it, has sometimes just swung aside by about 1 Å, with its bonds whole. A small v is a vacancy.", "notes_with_values_in_HSE06_unless_they_name_another_method": ["Some of these results are doubtful; see the notes after them."], "band_gap_eV": {"HSE06": 6.54, "DD-r²SCAN": 8.62, "HISS": 7.81, "r²SCAN": 5.69}, "level_above_valence_band_eV": {"HSE06": 2.24, "DD-r²SCAN": 2.9, "HISS": 2.61, "r²SCAN": 1.61}, "distance_between_the_minima_u½Å": {"HSE06": 1.43, "DD-r²SCAN": 1.48, "HISS": 1.47, "r²SCAN": 1.35}, "longest_move_of_an_atom_Å": {"HSE06": 0.15, "DD-r²SCAN": 0.16, "HISS": 0.16, "r²SCAN": 0.14}, "part_of_each_relaxation_energy_from_ions_beyond_the_cell_eV": 0.42, "states": [{"charge": 1, "net_spin_μB": 1, "structure_in_HSE06": "One Pd lies on a 6-fold site of Mg, with 6 O at 2.05 to 2.21 Å.", "relaxation_energy_eV": {"HSE06": 1.4, "DD-r²SCAN": 1.5, "HISS": 1.54, "r²SCAN": 1.23}, "phonon_energy_meV": {"HSE06": 67, "DD-r²SCAN": 68, "HISS": 69, "r²SCAN": 65}, "Huang_Rhys_factor": {"HSE06": 19.0, "DD-r²SCAN": 21.0, "HISS": 21.0, "r²SCAN": 17.0}}, {"charge": 0, "net_spin_μB": 2, "structure_in_HSE06": "One Pd lies on a 6-fold site of Mg, with 6 O at 2.20 Å.", "relaxation_energy_eV": {"HSE06": 1.57, "DD-r²SCAN": 1.7, "HISS": 1.72, "r²SCAN": 1.42}, "phonon_energy_meV": {"HSE06": 67, "DD-r²SCAN": 69, "HISS": 69, "r²SCAN": 67}, "Huang_Rhys_factor": {"HSE06": 22.0, "DD-r²SCAN": 23.0, "HISS": 23.0, "r²SCAN": 20.0}}], "electron_capture": {"reaction": "Pd_Mg(+1) + e⁻ → Pd_Mg(0)", "centre": "attractive", "energy_released_eV": {"HSE06": 4.3, "DD-r²SCAN": 5.72, "HISS": 5.2, "r²SCAN": 4.08}, "Marcus's_barrier_eV": {"HSE06": 1.35, "DD-r²SCAN": "over 2.5", "HISS": 1.97, "r²SCAN": 1.43}, "emitted_light_eV": {"HSE06": 2.74, "DD-r²SCAN": 4.02, "HISS": 3.49, "r²SCAN": 2.66}, "its_width_at_0_K_eV": {"HSE06": 0.83, "DD-r²SCAN": 0.87, "HISS": 0.87, "r²SCAN": 0.79}, "absorbed_light_that_frees_the_carrier_eV": {"HSE06": 5.7, "DD-r²SCAN": 7.23, "HISS": 6.74, "r²SCAN": 5.31}, "doubts_on_the_cross_section": "The coupling along the line is very weak, as it is where symmetry forbids it, so other vibrations, or a band just past the edge, may carry the capture. An attractive centre often captures much faster through its hydrogen-like states.", "direct_multiphonon_cross_section_at_300_K_cm²": {"HSE06": "under 1e-24", "DD-r²SCAN": "under 1e-24", "HISS": "under 1e-24", "r²SCAN": "under 1e-24"}, "in_HSE06": {"coupling_eV_per_u½Å": 0.0023, "coupling_taken_at": "Pd_Mg(+1)", "Sommerfeld_factor_at_300_K": 9.9}}, "hole_capture": {"reaction": "Pd_Mg(0) + h⁺ → Pd_Mg(+1)", "centre": "neutral", "energy_released_eV": {"HSE06": 2.24, "DD-r²SCAN": 2.9, "HISS": 2.61, "r²SCAN": 1.61}, "barrier_rests_on_an_extended_curve_in": "HSE06, DD-r²SCAN, HISS and r²SCAN", "barrier_on_the_curves_eV": {"r²SCAN": 0.03}, "Marcus's_barrier_eV": {"HSE06": 0.1, "DD-r²SCAN": 0.26, "HISS": 0.15, "r²SCAN": 0.02}, "emitted_light_eV": {"HSE06": 0.84, "DD-r²SCAN": 1.39, "HISS": 1.07, "r²SCAN": 0.39}, "its_width_at_0_K_eV": {"HISS": 0.75}, "absorbed_light_that_frees_the_carrier_eV": {"HSE06": 3.8, "DD-r²SCAN": 4.6, "HISS": 4.32, "r²SCAN": 3.03}, "doubts_on_the_cross_section": "The coupling along the line is very weak, as it is where symmetry forbids it, so other vibrations, or a band just past the edge, may carry the capture.", "direct_multiphonon_cross_section_at_300_K_cm²": {"HSE06": 1.7e-20, "DD-r²SCAN": 7e-22, "HISS": 5.2e-21, "r²SCAN": 1.4e-19}, "its_range_among_the_hybrids_in_decades": 1.4, "in_HSE06": {"coupling_eV_per_u½Å": 0.0002, "coupling_taken_at": "Pd_Mg(+1)", "Sommerfeld_factor_at_300_K": 1.0, "coefficient_at_300_K_cm³_per_s": 1.4e-13, "cross_section_cm²": {"150 K": 2e-20, "450 K": 2e-20}, "its_activation_energy_near_300_K_eV": 0.0}}, "agreement_between_methods": {"the_level_lies": {"in the gap's lower half": "HSE06, DD-r²SCAN, HISS and r²SCAN"}, "the_lower_barrier_on_the_curves_is": {"the hole's": "HSE06, DD-r²SCAN, HISS and r²SCAN"}, "the_electron's_capture_is": {"inverted": "HSE06, DD-r²SCAN, HISS and r²SCAN"}, "the_hole's_capture_is": {"inverted": "HSE06, DD-r²SCAN, HISS and r²SCAN"}, "range_of_λ_among_the_hybrids_as_percent_of_its_mean": 9}, "atoms_in_HSE06": {"orbital_that_takes_the_carrier": "By Löwdin's projections at x = 0.5 and one k-point, which can make like atoms differ, it has 49% on Pd1 (mostly d), 11% on O2 (mostly p), 11% on O1 (mostly p), 11% on O4 (mostly p) and 11% on O3 (mostly p), and 0% on the half of the atoms that is furthest from the defect.", "bonds_and_near_distances_that_change_most_Å_from_+1_to_0": ["O1–Mg1 2.196 → 2.037", "Mg2–O2 2.196 → 2.037", "Mg4–O3 2.195 → 2.036", "Mg3–O4 2.195 → 2.036", "O1–Pd1 2.048 → 2.199", "O2–Pd1 2.048 → 2.199"], "columns": "atom | place at x = 0, in Å from the defect's middle | move to x = 1, in Å | moments at x = 0 and 1, in μB | Bader charges likewise", "nearest_atoms": ["Pd1 | 0.00 0.00 0.00 | 0.00 0.00 0.00 | 0.59 1.33 | 1.20 0.92", "Mg1 | 0.00 -4.24 0.00 | 0.00 0.01 0.00 | 0.00 0.01 | 1.74 1.74", "Mg2 | 0.00 4.24 0.00 | 0.00 -0.01 0.00 | 0.00 0.01 | 1.74 1.74", "Mg3 | 0.00 0.00 -4.24 | 0.00 0.00 0.01 | 0.00 0.01 | 1.74 1.74", "Mg4 | 0.00 0.00 4.24 | 0.00 0.00 -0.01 | 0.00 0.01 | 1.74 1.74"]}, "curves_in_HSE06": {"columns": "x | Q in u½Å | the cell's energy in eV above its own minimum, of Pd_Mg(+1) | of Pd_Mg(0). Brackets mark a point that the curve leaves out, as one charge's electrons are changing their state there or before it, and a dash one that wasn't obtained.", "points": ["-1.40 | -2.00 | 2.630 | (7.081)", "-1.06 | -1.52 | 1.424 | 5.266", "-0.72 | -1.03 | 0.620 | 3.566", "-0.37 | -0.53 | 0.154 | 2.194", "0.00 | 0.00 | 0.000 | 1.145", "0.25 | 0.36 | 0.066 | 0.635", "0.50 | 0.71 | 0.255 | 0.279", "0.75 | 1.07 | 0.561 | 0.069", "1.00 | 1.43 | 0.975 | 0.000", "1.35 | 1.94 | (1.477) | 0.138", "1.74 | 2.49 | – | 0.603", "2.12 | 3.03 | – | 1.409", "2.51 | 3.59 | – | 2.618"]}, "host_crystal": {"primitive_cell_Å": ["2.1019 -2.1019 0.0000", "-2.1019 0.0000 -2.1019", "2.1019 2.1019 0.0000"], "supercell_matrix": [[1, 4, 5], [-1, -2, 3], [3, -2, -1]], "nearest_image_Å": 12.6, "means_over_directions_in_r²SCAN": {"optical_permittivity": 3.01, "static_permittivity": 9.8, "mean_longitudinal_optical_phonon_meV": 89}, "masses_of_one_band_and_valley_in_HSE06": {"electron": {"density_of_states": 0.36, "harmonic_mean": 0.36}, "hole": {"density_of_states": 2.3, "harmonic_mean": 0.86}}}, "notes_on_the_results": {"notes_with_values_in_HSE06_unless_they_name_another_method": ["In DD-r²SCAN and r²SCAN the carrier changes its orbital on the defect between the minima. The curves keep to one orbital, so barriers beyond that change are less sure."]}, "run_times": ["HSE06 relaxation and search for lower electronic states in our DFT code, 3 runs (160 atoms): 23 to 31 s each on one H100.", "HSE06 in our DFT code: both charges' relaxations, the points of both curves, and the searches for lower electronic states (160 atoms): 209 s on one H100.", "HSE06 relaxation of the perfect supercell, and band edges in the primitive cell, in our DFT code (160 atoms): 14 s on one H200.", "HSE06 electron–phonon couplings with the band edges in our DFT code (160 atoms): 80 s on one H100.", "DD-r²SCAN in our DFT code: both charges' relaxations, the points of both curves, and the searches for lower electronic states (160 atoms): 264 s on one H100.", "DD-r²SCAN relaxation of the perfect supercell, and band edges in the primitive cell, in our DFT code (160 atoms): 20 s on one H200.", "HISS in our DFT code: both charges' relaxations, the points of both curves, and the searches for lower electronic states (160 atoms): 248 s on one H100.", "HISS relaxation of the perfect supercell, and band edges in the primitive cell, in our DFT code (160 atoms): 35 s on one H200.", "r²SCAN in our DFT code: both charges' relaxations, the points of both curves, and the searches for lower electronic states (160 atoms): 1,221 s on 32 vCPUs (AMD EPYC 9755).", "r²SCAN relaxation of the perfect supercell, and band edges in the primitive cell, in our DFT code (160 atoms): 13 s on 32 vCPUs (AMD EPYC)."]}